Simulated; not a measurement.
{"formula": "Sr2OsO5", "space_group": "Pnma", "property": "Mössbauer parameters", "of": {"nucleus": "189Os"}, "method": {"name": "r²SCAN", "program": "dft", "known_error": "These runs use the DFT code's usual PAW data, as the ground state did."}, "notes": ["The parameters are for atoms at rest. Velocities are for the γ ray of 36.2 keV. The coupling is eQVzz, for the ground level's tabulated quadrupole moment Q of +860 mb (Stone, IAEA, INDC(NDS)-0833, 2021).", "The hyperfine field rests on the calculated magnetic order, leaves out its orbital and dipolar parts, which can be as large, and isn't given as a value. It has hardly been tested at this nucleus, and may be several times off.", "The isomer shift is against a source of ¹⁸⁹Ir, from the density at the nucleus by a straight line that is fitted to the measured shifts of 5 sites. So few sites, none of them in an alloy, make the known error itself unsure, and three of them are complex ions, which we calculated in salts of our own choice. We haven't compared this nucleus's calculated couplings with measured ones.", "Spin–orbit coupling is left out, which can move the gradients at and beside Os. In our tests it moved some heavy elements' by next to nothing, and Bi's in Bi₂Se₃ by over half.", "The gradients are those of the magnetic state, whose order, uneven filling of the orbitals or slight distortion can give a site a gradient or an asymmetry that the structure's symmetry forbids.", "The gradient at Os depends on how its open d shell is filled, which spin–orbit coupling, left out here, can change. In our tests on four salts of Fe with nearly degenerate d orbitals, the splittings were mostly 1.6 to 3 times too large.", "Where the asymmetry is near 1, the signs and Vzz's axis say little.", "A range runs over a site's atoms, which the magnetic state makes differ.", "The remaining notes are on the crystal's structure and ground state.", "The ground state's band edges weren't searched for again with spin–orbit coupling, so its gap with that may be too wide. The ground state's two gaps alone don't show whether spin–orbit coupling has inverted the bands.", "The magnetic orders were compared without spin–orbit coupling, which is strong on Os, and can change which is lowest.", "r²SCAN can choose the wrong magnetic order, or give one to a crystal that really has none."], "caution": "The crystal's structure or ground state is in some doubt; see the notes after the results.", "structure": {"cell": {"a": 7.198, "b": 5.419, "c": 11.087}, "sites": [["Sr", "4c", 0.0121, 0.25, 0.219], ["Sr", "4c", 0.3396, 0.25, 0.9169], ["Os", "4c", 0.3253, 0.25, 0.561], ["O", "4a", 0, 0, 0], ["O", "4c", 0.2151, 0.25, 0.3969], ["O", "4c", 0.4618, 0.25, 0.7064], ["O", "8d", 0.1678, 0.0019, 0.611]], "relaxed_in": "r²SCAN", "starting_structure": "a calculated one from the Materials Cloud three-dimensional crystals database, as copied in the data set Massive Atomic Diversity"}, "values": {"sites": {"Os": {"isomer_shift_mm_per_s": -1.06, "quadrupole_coupling_mm_per_s": 11.36, "Vzz_1e21_V_per_m2": 15.9, "asymmetry": {"from": 0.85, "to": 0.87}, "Vzz_axis": "towards a neighbouring O", "contact_hyperfine_field_T": null}}}, "ground_state": {"method": "r²SCAN", "program": "dft", "energy_above_hull_meV_per_atom": 18, "magnetic_order": "antiferromagnetic"}, "notes_on_the_results": {"notes": ["At Os the calculation gives a contact hyperfine field of size 66.7 T.", "By Löwdin's projections in the DFT code, Os's d orbitals hold 5.64 electrons, and dxy + dx²−y² − (dxz + dyz)/2 − dz² is +0.23, with z along the axis of Vzz. These counts move charge from anions to cations, so they compare only between sites with like neighbours, and to about 0.03 electron. A positive imbalance makes Vzz more positive, but uneven p orbitals, which aren't counted, often outweigh it.", "The remaining notes are on the crystal's structure and ground state.", "The crystal lies 18 meV per atom above another structure of this formula, one from our own calculations in space group C2/m.", "In its magnetic order, a distortion strains the crystal by up to 0.2% and shifts atoms by up to 0.06 Å, which is averaged out in the structure that is given.", "Without a U, the gap in r²SCAN of a compound with moments on an open d shell can be several times too narrow."]}, "run_times": {"this_property": ["r²SCAN single point with electric field gradients (64 atoms, 48 k-points, spin-polarised): 4.1 min on 16 vCPUs (Intel Xeon).", "r²SCAN single point (64 atoms, 48 k-points, spin-polarised): 3.9 min on 16 vCPUs (AMD EPYC).", "Together these used 2.1 vCPU-hours."]}}